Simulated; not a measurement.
{"formula": "LiTl2Np3O12", "space_group": "R-3m", "property": "relaxed structure and formation energy", "method": {"name": "r²SCAN", "program": "dft", "known_error": "On compounds of Pa to Cm in our tests, with or without rVV10, it missed over 50 measured formation enthalpies by 0.07 to 0.08 eV per atom and 147 volumes by 2.2% on average."}, "notes": ["The values with spin–orbit coupling rest on a further run, with no atom moved. All the others leave it out. With Pa to Cm we haven't tested the coupling's effect on the formation energy against measurement, and it can differ much between functionals and between programs.", "The hull is built from a list of measured and predicted phases of these elements, in the same method. Most of those were relaxed by a learned potential and then loosely by DFT, which in a few left the potential's cell as it was.", "In our tests the cohesive energies of Th to Cm missed by up to 1 eV per atom.", "Without spin–orbit coupling, which lowers free atoms of Tl, Pb, Bi and Po, the cohesive energy is too high.", "A label such as O1 counts that element's sites, in the structure's order.", "The formation energy is relative to bcc Li, hcp Tl, α-Np and O₂ molecules.", "Our list of phases has no other structure of this formula, so none was compared.", "Neptunium has no stable isotope, so this crystal is radioactive.", "Its two gaps alone don't show whether spin–orbit coupling has inverted the bands.", "Where empty 5f levels set the gap, that in r²SCAN can be far narrower than a hybrid functional's, and we haven't tested it against measurement.", "With spin–orbit coupling a gap in r²SCAN is usually too narrow, unless the bands are inverted, so it needn't be nearer the real one than the gap without."], "structure": {"cell": {"a": 7.844, "c": 17.142}, "sites": [["Li", "3a", 0, 0, 0], ["Tl", "6c", 0, 0, 0.39], ["Np", "9d", 0.5, 0, 0.5], ["O", "18h", 0.1263, 0.8737, 0.9335], ["O", "18h", 0.1326, 0.8674, 0.1941]], "relaxed_in": "r²SCAN", "before_relaxation": {"source": "a calculated one from the Alexandria database", "space_group": "R-3m", "cell": {"a": 7.916, "c": 17.662}, "sites": [["Li", "3a", 0, 0, 0], ["Tl", "6c", 0, 0, 0.3889], ["Np", "9d", 0.5, 0, 0.5], ["O", "18h", 0.1289, 0.8711, 0.9333], ["O", "18h", 0.1315, 0.8685, 0.1912]]}}, "values": {"formation_energy_eV_per_atom": -2.317, "energy_above_hull_meV_per_atom": 87, "cohesive_energy_eV_per_atom": 5.26, "band_gap_eV": 1.05, "gap_is_direct": false, "least_direct_gap_eV": 1.09, "density_g_per_cm3": 7.19, "volume_Å3_per_atom": 16.92, "magnetic_order": "none", "formation_energy_with_spin_orbit_eV_per_atom": -2.348, "band_gap_with_spin_orbit_eV": 0.69, "least_direct_gap_with_spin_orbit_eV": 0.72, "dimensions_of_bonding": 3, "is_polar": false, "nearest_neighbours_Å": {"Np–O": 1.8, "Li–O": 2.06, "Tl–O": 3.07}, "neighbours": {"Li": "6 O at 2.06 Å [LiO₆ octahedron]", "Tl": "9 O (3 at 3.07, 3 at 3.52 and 3 at 3.60 Å) and 1 Tl at 3.77 Å [3 more O at 3.81 Å]", "Np": "6 O (2 at 1.80 and 4 at 2.12 Å, the nearest two 180° apart) [NpO₆ octahedron, uneven bonds, angles 86 to 94°]", "O1": "1 Np at 1.80 Å, 1 Li at 2.06 Å and 1 Tl at 3.52 Å", "O2": "2 Np at 2.12 Å (135° apart) and 2 Tl at 3.07 and 3.60 Å"}, "shortest_distances_of_other_pairs_Å": {"Li–Np": 3.65, "Np–Np": 3.92}, "lowest_mixture_of_other_formulas": [{"formula": "NpO3", "space_group": "I4/mcm", "share_of_atoms": 0.444, "formation_energy_eV_per_atom": -2.971, "structure_is_by_analogy": true}, {"formula": "Tl2O3", "space_group": "Ia-3", "share_of_atoms": 0.208, "formation_energy_eV_per_atom": -0.783, "structure_is_from": "the Materials Project"}, {"formula": "Li2NpO4", "space_group": "Pnma", "share_of_atoms": 0.194, "formation_energy_eV_per_atom": -2.779, "structure_is_by_analogy": true}, {"formula": "Tl2Np2O7", "space_group": "Imma", "share_of_atoms": 0.153, "formation_energy_eV_per_atom": -2.484, "structure_is_by_analogy": true}], "energy_above_that_mixture_meV_per_atom": 87}, "notes_on_the_results": {"notes": ["DFT reaches this structure both by itself and after a learned potential has taken the relaxation's first steps. No distortion of lower symmetry was looked for, except any that an order of spins or orbitals brings, so the crystal may be unstable against one.", "Through its 6 O, Li shares corners with 6 Tl and 6 Np. Through its 9 O, Tl shares a face with 1 Tl, edges with 6 Np, and corners with 3 Li and 3 Np. Through its 6 O, Np shares edges with 4 Tl, and corners with 2 Li, 2 Tl and 4 Np (Np–O–Np 135°).", "No moments survive from a start with parallel spins.", "The band gap is indirect, from Γ to the zone-boundary point k = (0, 0, 1.5). The least direct gap lies at Γ. Here k is in the reciprocal axes of the conventional cell."]}, "run_times": {"relaxation_and_ground_state": ["The learned potential PET-OMat, first guess at the structure, which DFT may not use (18 atoms): 13 s on 4 vCPUs (AMD EPYC).", "r²SCAN single point, 3 runs (18 atoms, 3×3×3 k-mesh): from 17 s to 49 s (spin-polarised) on 4 vCPUs (Intel Xeon), summing to 1.8 min.", "r²SCAN single point, 2 runs (18 atoms, 3×3×3 k-mesh, spin-polarised): 27 to 36 s each on 16 vCPUs (Intel Xeon).", "r²SCAN relaxation, 3 runs (18 atoms, 3×3×3 k-mesh): from 42 s (5 steps) to 1.7 min (12 steps) on 4 vCPUs (Intel Xeon), summing to 3.1 min.", "r²SCAN relaxation (18 atoms, 5×5×5 k-mesh, 2 steps): 30 s on 16 vCPUs (Intel Xeon).", "r²SCAN single point with band energies (18 atoms, 50 k-points, bands at 50 k-points): 21 s on 16 vCPUs (Intel Xeon).", "r²SCAN single point with band energies (18 atoms, 50 k-points, bands at 12 k-points): 27 s on 4 vCPUs (Intel Xeon).", "r²SCAN+SOC single point with band energies, 2 runs (18 atoms, 3×3×3 k-mesh): 64 s (bands at 9 k-points) and 4.5 min (with a search for the band edges over many further k-points) on 16 vCPUs (Intel Xeon).", "Together these used 2.4 vCPU-hours."]}}